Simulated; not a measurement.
{"formula": "LaP3O9", "space_group": "C222_1", "property": "band gap under pressure", "method": {"name": "r²SCAN, from cells of slightly less and more volume with the shape and atoms relaxed, at 0 K", "program": "dft", "known_error": "In our tests of r²SCAN on nine mostly stiff crystals without moments, the gap's dE/d ln V was on average 1.0 eV from the measured one and its dE/dP 7 meV per GPa, though a soft crystal's error per GPa can be many times that."}, "notes": ["The remaining notes are on the crystal's structure and ground state.", "The gap in r²SCAN is typically 20 to 30% too narrow, by our tests."], "caution": "The crystal's structure or ground state is in some doubt; see the notes after the results.", "structure": {"cell": {"a": 8.678, "b": 11.314, "c": 7.424}, "sites": [["La", "4a", 0.1267, 0, 0], ["P", "4a", 0.7475, 0, 0], ["P", "8c", 0.0075, 0.3262, 0.451], ["O", "4b", 0, 0.3768, 0.25], ["O", "8c", 0.0231, 0.1976, 0.0438], ["O", "8c", 0.1384, 0.3916, 0.96], ["O", "8c", 0.15, 0.3725, 0.5356], ["O", "8c", 0.1563, 0.0194, 0.6658]], "relaxed_in": "r²SCAN", "starting_structure": "a measured one from the Crystallography Open Database"}, "values": {"gap_slope_with_pressure_meV_per_GPa": 110, "gap_slope_with_log_volume_eV": -7.43, "least_direct_gap_slope_with_log_volume_eV": -7.39, "hydrostatic_bulk_modulus_GPa": 67.5}, "ground_state": {"method": "r²SCAN", "program": "dft", "energy_above_hull_meV_per_atom": 0, "band_gap_eV": 5.55, "magnetic_order": "none"}, "notes_on_the_results": {"notes": ["With 2% less and more volume (steps of 0.02 in ln V), and the shape and atoms relaxed, the pressure changes by +1.41 and −1.29 GPa, which is a bulk modulus of 67.5 GPa. Each 1% of volume changes a by 0.19%, b by 0.31% and c by 0.50%.", "The r²SCAN gap changes by +146 meV when squeezed and by −152 meV when stretched, so dE/d ln V is −7.43 eV and dE/dP is 110.1 meV per GPa.", "The least direct gap changes by +145 meV when squeezed and by −151 meV when stretched, so its dE/d ln V is −7.39 eV and its dE/dP is 109.5 meV per GPa.", "The remaining notes are on the crystal's structure and ground state.", "Learned potentials relaxed some other structures of this formula and put them higher, and DFT didn't calculate them, so one may still be lower."]}, "run_times": {"this_property": ["r²SCAN relaxation in a fixed cell, 6 runs (26 atoms, 128 k-points): from 17 s (3 steps) to 41 s (7 steps) on 16 vCPUs (AMD EPYC), summing to 3.3 min.", "r²SCAN single point with band energies, 3 runs (26 atoms, 36 k-points, bands at 24 k-points): 11 to 13 s each on 16 vCPUs (AMD EPYC), summing to 37 s.", "Together these used 63 vCPU-minutes."]}}